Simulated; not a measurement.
{"formula": "AlP", "space_group": "F-43m", "property": "a dopant's or impurity's charge states, levels and formation energy", "of": {"defect": "interstitial Pd"}, "series": ["Guests between the atoms in AlP (F-43m)", "Pd between the atoms in different crystals"], "results": {"r²SCAN": {"method": {"name": "r²SCAN supercell at one k-point, searched from several starting structures in PBEsol, corrected for its size, and set against HSE06's band edges, with the energies of the states that are stable or nearly so from a larger supercell of 128 atoms", "program": "VASP 6.6.1 for the supercells and the alignment of the band edges, and our DFT code for the host's permittivities, gap in HSE06 and competing phases, with our own scripts for the search, the relaxations and the size correction", "known_error": "As it's run here, against 10 measured levels of interstitials (all in Si or Ge), this method was 0.08 eV off on average, or 7% of the gap (18% at worst), where guessing mid-gap is 27% off. Any that it didn't find in the gap (2) count as at its edge. That passed our mark. As it's run here, against 33 measured levels of 4d and 5d metals on a site (21 in Si or Ge), this method was 0.18 eV off on average, or 14% of the gap (35% at worst), and mostly too high, where guessing mid-gap is 26% off. Any that it didn't find in the gap (5) count as at its edge. That passed our mark. The tests of the method as it's run here weren't blind: the calculation, and our rules for which values count, were refined after results on those cases had been seen, though nothing was fitted to them. Formation energies were checked only for 8 interstitial 3d metals in Si, and were 0.43 eV (16%) from measured ones on average, and mostly too low.", "formation_energies": "They are VASP's, all lowered by 0.01 eV, which is our DFT code's difference from it on single points at a charge of 0, each with its own elements. That is because VASP's PAW files here are lighter."}, "values": {"host_band_gap_in_HSE06_eV": 2.28, "stable_charges": [2, 1, 0], "further_charges_may_be_stable": true, "transition_levels": [{"charges": "+2/+1", "above_valence_band_eV": null, "below_conduction_band_eV": null}, {"charges": "+1/0", "above_valence_band_eV": null, "below_conduction_band_eV": null}], "formation_energy_with_fermi_level_at_valence_band_top_eV": {"+3": 1.93, "+2": 1.15, "+1": null, "0": 1.53}, "formation_energy_with_fermi_level_in_mid_gap_eV": 1.53, "growth_for_these_energies": {"favours_the_defect": "most", "chemical_potentials_from_elements_at_0_K_eV": {"Pd": -0.74}, "in_equilibrium_with": ["solid PdP₂ from the Materials Project", "solid PdAl from the Materials Project"]}, "unpaired_electrons": {"+2": null, "+1": 1, "0": 0}}, "bader_charges": {"method": "Bader's partition of r²SCAN's density in our DFT code, on VASP's structures and spins, in units of e. They are usually much smaller than formal charges.", "by_the_cell's_charge": {"+2": {"guest": -0.26, "nearest_neighbours": [{"element": "Al", "count": 4, "mean_charge": 2.22, "in_the_perfect_crystal": 2.21}, {"element": "P", "count": 6, "mean_charge": -1.96, "in_the_perfect_crystal": -2.21}]}, "+1": {"guest": -0.4, "nearest_neighbours": [{"element": "Al", "count": 6, "mean_charge": 2.22, "in_the_perfect_crystal": 2.21}, {"element": "P", "count": 4, "mean_charge": -2.02, "in_the_perfect_crystal": -2.21}]}, "0": {"guest": -0.51, "nearest_neighbours": [{"element": "Al", "count": 6, "mean_charge": 2.22, "in_the_perfect_crystal": 2.21}, {"element": "P", "count": 4, "mean_charge": -2.11, "in_the_perfect_crystal": -2.21}]}}}, "second_code": {"method": "Our DFT code repeated the stable states in r²SCAN as single points on VASP's structures and spins, with its own PAW files and its own energies of the elements. It then searched each for a lower electronic state, with the spin free and the atoms held. The structures, the band edges, any change in a larger supercell and any hydrogen-like estimate are taken from the first calculation, so those aren't checked.", "formation_energy_from_the_elements_in_mid_gap": {"VASP_eV": 0.81, "dft_eV": 0.79, "difference_as_percent": -1.9}, "search_by_charge": {"+2": "It found no state more than 0.05 eV lower.", "+1": "It found no state more than 0.05 eV lower.", "0": "It found no state more than 0.05 eV lower."}}}, "HSE06": {"method": {"name": "HSE06 supercell at one k-point, with the atoms relaxed from where r²SCAN left them after a search in PBEsol, and corrected for its size, with r²SCAN's changes of energy in a larger supercell of 128 atoms", "program": "Our DFT code, after the semilocal runs in VASP 6.6.1, with our own scripts for the search, the relaxations and the size correction", "known_error": "As it's run here, against 9 measured levels of interstitials (all in Si or Ge), this method was 0.13 eV off on average, or 12% of the gap (28% at worst), where guessing mid-gap is 26% off. Any that it didn't find in the gap (2) count as at its edge. That missed our pass mark, since it lacked over a fifth of the levels. It gave no value for 1 more. As it's run here, against 33 measured levels of 4d and 5d metals on a site (21 in Si or Ge), this method was 0.12 eV off on average, or 10% of the gap (32% at worst), and mostly too high, where guessing mid-gap is 26% off. Any that it didn't find in the gap (6) count as at its edge. That passed our mark. The tests of the method as it's run here weren't blind: the calculation, and our rules for which values count, were refined after results on those cases had been seen, though nothing was fitted to them."}, "values": {"host_band_gap_eV": 2.28, "stable_charges": [1, 0], "further_charges_may_be_stable": true, "transition_levels": [{"charges": "+1/0", "above_valence_band_eV": 0.17, "below_conduction_band_eV": 2.11}], "capture_of_a_carrier": {"charge_before": 1, "captures": "electron", "zero_phonon_line_eV": 2.11, "relaxation_energy_eV": 0.21, "mean_phonon_energy_meV": 43, "huang_rhys_factor": 4.7, "classical_barrier_to_nonradiative_capture_eV": 4.41, "emission_peak_if_radiative_eV": 1.9, "emission_width_at_300_K_eV": 0.27}}}, "DD-RSH-CAM": {"method": {"name": "DD-RSH-CAM supercell at one k-point, with the atoms relaxed from where r²SCAN left them after a search in PBEsol, and corrected for its size, with r²SCAN's changes of energy in a larger supercell of 128 atoms", "program": "Our DFT code, after the semilocal runs in VASP 6.6.1, with our own scripts for the search, the relaxations and the size correction", "known_error": "As it's run here, against 9 measured levels of interstitials (all in Si or Ge), this method was 0.23 eV off on average, or 20% of the gap (54% at worst), and mostly too high, where guessing mid-gap is 26% off. Any that it didn't find in the gap (2) count as at its edge. That missed our pass mark, since it lacked over a fifth of the levels. It gave no value for 1 more. As it's run here, against 31 measured levels of 4d and 5d metals on a site (21 in Si or Ge), this method was 0.17 eV off on average, or 13% of the gap (32% at worst), and mostly too high, where guessing mid-gap is 25% off. Any that it didn't find in the gap (6) count as at its edge. That passed our mark. It gave no value for 2 more. The tests of the method as it's run here weren't blind: the calculation, and our rules for which values count, were refined after results on those cases had been seen, though nothing was fitted to them."}, "values": {"host_band_gap_eV": 2.49, "stable_charges": [2, 1, 0], "further_charges_may_be_stable": true, "transition_levels": [{"charges": "+2/+1", "above_valence_band_eV": 0.1, "below_conduction_band_eV": 2.39}, {"charges": "+1/0", "above_valence_band_eV": 0.29, "below_conduction_band_eV": 2.2}], "capture_of_a_carrier": {"charge_before": 1, "captures": "electron", "zero_phonon_line_eV": 2.2, "relaxation_energy_eV": 0.22, "mean_phonon_energy_meV": 44, "huang_rhys_factor": 4.9, "classical_barrier_to_nonradiative_capture_eV": 4.56, "emission_peak_if_radiative_eV": 1.99, "emission_width_at_300_K_eV": 0.28}}}}, "agreement": "The functionals r²SCAN, HSE06 and DD-RSH-CAM agree that this defect can turn positive (a donor level), but not on its charges: in r²SCAN and DD-RSH-CAM it is stable at a charge of +2, +1 and 0; in HSE06 at +1 and 0. A level counts here however deep it is, and needn't dope the crystal. Further charges may be stable in each. The one level that can be compared is (+1/0): HSE06 and DD-RSH-CAM put it 7% and 12% of the way up their gaps, and differ by 5% of the gap. Levels that aren't settled in r²SCAN are left out of this comparison, and may differ more. These results aren't independent: the hybrids start from r²SCAN's structures and spins, or from each other's, and try no other charge, and r²SCAN takes HSE06's band edges.", "formation_energy_from_the_elements_in_mid_gap": {"about": "The guest comes from its element at 0 K, and any atom that it replaces returns to its own, so no compound limits their chemical potentials. The Fermi level is in the middle of HSE06's gap, and each method has its own lowest charge there. The elements have r²SCAN's structures and magnetic orders in each method, but for weak moments and moves worth under 0.05 eV, and any change that r²SCAN found in a larger supercell is added in each. Unless it's noted otherwise, the r²SCAN and rev-vdW-DF2 values are VASP's, shifted by our DFT code's difference from it on single points in r²SCAN. The HSE06 value comes from the same code and supercells as its levels, with no dispersion forces. The rev-vdW-DF2 value comes from single points in VASP on r²SCAN's structures and spins, at each charge within 0.5 eV of the lowest in r²SCAN. HSE06's and rev-vdW-DF2's formation energies haven't been checked against measurements. HSE06's value rests on elemental Pd, and a hybrid is poorly suited to a metal with partly filled d bands.", "r²SCAN": {"program": "VASP, shifted towards our DFT code", "charge": 0, "energy_eV": 0.79}, "HSE06": {"program": "our DFT code", "charge": 0, "energy_eV": 0.39, "by_charge_with_fermi_level_at_valence_band_top_eV": {"+1": 0.21, "0": 0.39}}, "rev-vdW-DF2": {"program": "VASP, shifted towards our DFT code", "charge": 0, "energy_eV": 0.79}, "agreement": {"on_the_sign": "they agree", "spread_eV": 0.4, "spread_as_percent_of_the_mean_size": 61}}, "explaining_quantities": {"about": "These are for the first supercell, and the charges that came out stable, except those whose energy is only an estimate. Each functional relaxes from the last one's structure, and stops once it's predicted to gain under 8 meV more (16 in r²SCAN, after its first step), so distances may be a few hundredths of an Å off its own minimum, or still the last one's. One k-point can split bonds that should be equal, by as much as 6% for a soft centre in a narrow gap, and so a splitting of that size doesn't show a real distortion. A guest's move off its site may be false too. Orbitals are Kohn–Sham ones at the supercell's one k-point, which misses the band edges, and count from that functional's own valence-band top with no correction for the cell's charge, so they aren't transition levels. The nearest atoms needn't all be bonded.", "host_band_edges_on_r²SCAN's_structure_with_the_mean_potentials_aligned": {"r²SCAN": {"valence_band_top_eV": 0.0, "conduction_band_bottom_eV": 1.93}, "HSE06": {"valence_band_top_eV": -0.3, "conduction_band_bottom_eV": 1.98}}, "host_static_permittivity_in_r²SCAN_principal_values": [9.5, 9.5, 9.5], "r²SCAN": {"moments_and_shares": "within VASP's atomic spheres", "by_charge": {"+2": {"is_settled": false, "nearest_atoms_Å": {"Al": [2.53, 2.53, 2.54, 2.54], "P": [2.71, 2.73, 2.73, 2.74, 2.74, 2.75]}, "largest_move_of_a_host_atom_Å": 0.17, "the_cell's_moment_μB": 2, "moment_on_the_guest_μB": 0.6, "highest_filled_orbital": {"eV": -0.11, "percent_on_the_guest": 17}, "lowest_empty_orbital": {"eV": 0.31, "percent_on_the_guest": 50}}, "+1": {"is_settled": false, "no_atom_moved_in_this_functional": true, "nearest_atoms_Å": {"P": [2.43, 2.43, 2.48, 2.51], "Al": [2.69, 2.74, 2.75, 2.78, 2.78, 2.9]}, "largest_move_of_a_host_atom_Å": 0.12, "the_cell's_moment_μB": 1, "moment_on_the_guest_μB": 0.17, "highest_filled_orbital": {"eV": 0.08, "percent_on_the_guest": 20}, "lowest_empty_orbital": {"eV": 0.29, "percent_on_the_guest": 30}}, "0": {"no_atom_moved_in_this_functional": true, "nearest_atoms_Å": {"P": [2.43, 2.45, 2.5, 2.51], "Al": [2.63, 2.72, 2.73, 2.76, 2.79, 2.87]}, "largest_move_of_a_host_atom_Å": 0.14, "the_cell's_moment_μB": 0, "highest_filled_orbital": {"eV": 0.19, "percent_on_the_guest": 29}, "lowest_empty_orbital": {"eV": 2.49, "percent_on_the_guest": 14}}}}, "HSE06": {"moments_and_shares": "Hirshfeld's and Voronoi's, in our DFT code", "by_charge": {"+1": {"nearest_atoms_Å": {"P": [2.41, 2.42, 2.48, 2.51], "Al": [2.69, 2.77, 2.77, 2.8, 2.8, 2.92]}, "largest_move_of_a_host_atom_Å": 0.12, "the_cell's_moment_μB": 1, "moment_on_the_guest_μB": 0.23, "highest_filled_orbital": {"eV": 0.02, "percent_on_the_guest": 8}, "lowest_empty_orbital": {"eV": 0.65, "percent_on_the_guest": 20}}, "0": {"no_atom_moved_in_this_functional": true, "nearest_atoms_Å": {"P": [2.43, 2.45, 2.5, 2.51], "Al": [2.63, 2.72, 2.73, 2.76, 2.79, 2.87]}, "largest_move_of_a_host_atom_Å": 0.14, "the_cell's_moment_μB": 0, "highest_filled_orbital": {"eV": 0.12, "percent_on_the_guest": 12}, "lowest_empty_orbital": {"eV": 2.88, "percent_on_the_guest": 2}}}}, "DD-RSH-CAM": {"moments_and_shares": "Hirshfeld's and Voronoi's, in our DFT code", "by_charge": {"+2": {"nearest_atoms_Å": {"Al": [2.55, 2.55, 2.56, 2.56], "P": [2.69, 2.71, 2.71, 2.72, 2.72, 2.73]}, "largest_move_of_a_host_atom_Å": 0.19, "the_cell's_moment_μB": 2, "moment_on_the_guest_μB": 0.72, "highest_filled_orbital": {"eV": -0.21, "percent_on_the_guest": 2}, "lowest_empty_orbital": {"eV": 1.08, "percent_on_the_guest": 31}}, "+1": {"nearest_atoms_Å": {"P": [2.41, 2.41, 2.48, 2.51], "Al": [2.7, 2.77, 2.77, 2.8, 2.81, 2.92]}, "largest_move_of_a_host_atom_Å": 0.12, "the_cell's_moment_μB": 1, "moment_on_the_guest_μB": 0.26, "highest_filled_orbital": {"eV": -0.02, "percent_on_the_guest": 6}, "lowest_empty_orbital": {"eV": 0.95, "percent_on_the_guest": 21}}, "0": {"no_atom_moved_in_this_functional": true, "nearest_atoms_Å": {"P": [2.43, 2.45, 2.5, 2.51], "Al": [2.63, 2.72, 2.73, 2.76, 2.79, 2.87]}, "largest_move_of_a_host_atom_Å": 0.14, "the_cell's_moment_μB": 0, "highest_filled_orbital": {"eV": 0.08, "percent_on_the_guest": 10}, "lowest_empty_orbital": {"eV": 3.09, "percent_on_the_guest": 2}}}}}, "structure": {"host": {"relaxed_in": "r²SCAN", "relaxed_by": "our DFT code", "cell": {"a": 5.478}, "sites": [["Al", "4a", 0, 0, 0], ["P", "4c", 0.25, 0.25, 0.25]], "starting_structure": "a measured one from the Crystallography Open Database"}, "defect_in_r²SCAN": {"supercell_vectors_Å": [[-8.218, 0.0, 8.218], [0.0, 8.218, 8.218], [-8.218, 8.218, 0.0]], "the_16_nearest_atoms_from_the_guest_by_charge_Å": {"+2, not settled": [["Al", -1.47, 1.44, -1.47], ["Al", 1.47, 1.44, 1.47], ["Al", -1.46, -1.48, 1.46], ["Al", 1.47, -1.48, -1.46], ["P", 0.0, 2.71, 0.0], ["P", -2.73, -0.03, 0.0], ["P", 0.0, -0.03, -2.73], ["P", 0.01, -0.03, 2.74], ["P", 2.74, -0.03, 0.01], ["P", 0.0, -2.75, 0.0], ["Al", 1.4, 4.09, -1.39], ["Al", -1.39, 4.09, 1.4], ["Al", -4.11, 1.37, 1.4], ["Al", 1.4, 1.37, -4.11], ["Al", -1.39, 1.37, 4.12], ["Al", 4.12, 1.37, -1.39]], "+1, not settled": [["P", 1.41, 1.33, -1.45], ["P", -1.45, 1.33, 1.42], ["P", 1.37, -1.54, 1.38], ["P", -1.4, -1.53, -1.4], ["Al", -0.02, 2.69, -0.01], ["Al", 2.74, -0.09, -0.03], ["Al", -0.03, -0.09, 2.75], ["Al", 0.0, -0.09, -2.78], ["Al", -2.78, -0.09, 0.0], ["Al", -0.02, -2.9, -0.01], ["P", 1.36, 4.0, 1.36], ["P", -1.4, 4.0, -1.39], ["P", 4.09, 1.26, 1.36], ["P", 1.36, 1.26, 4.09], ["P", -1.39, 1.26, -4.12], ["P", -4.12, 1.26, -1.39]], "0": [["P", 1.45, -1.32, 1.43], ["P", -1.46, -1.3, -1.48], ["P", -1.41, 1.53, 1.37], ["P", 1.38, 1.53, -1.44], ["Al", -0.01, -2.63, -0.03], ["Al", 0.0, 0.1, 2.72], ["Al", 2.73, 0.1, -0.02], ["Al", -2.76, 0.11, -0.04], ["Al", -0.02, 0.11, -2.78], ["Al", -0.01, 2.87, -0.03], ["P", -1.38, -3.99, 1.34], ["P", 1.36, -3.99, -1.4], ["P", -1.38, -1.26, 4.08], ["P", 4.09, -1.26, -1.4], ["P", -4.11, -1.26, 1.34], ["P", 1.36, -1.26, -4.13]]}}}, "notes": {"on all the methods": ["Charges from +4 to 0 were calculated, in a supercell of 54 atoms whose images lie 11.6 Å apart. There, at one mean-value k-point, away from Γ, VASP relaxed 93 defect structures with PBEsol, and then, with r²SCAN, the best at each charge that the defect held. A relaxation stops, often at its first step in the second functional, once it is predicted to gain under 4 meV more in the first or 8 meV in the second (16 after its first step), and that gain is counted. One that runs out of steps may have up to 50 meV left. The size correction (after Kumagai and Oba) uses a static permittivity of 9.5. Of the structures in PBEsol, 64 began from random places, at charges of +2, +1 and 0. An earlier best structure at each such charge was also relaxed further in PBEsol, towards a tolerance of 0.2 meV. Where PBEsol left other forms near the best there, the lowest few were relaxed in r²SCAN too. Last, seven in PBEsol began from the best structure of a nearby charge. That stage found no clearly lower state that is counted. Since the first supercell's size can decide between close structures, one more of them, at a charge of +2, was relaxed in r²SCAN in a larger one too. No clearly lower state came of that.", "Only its likeliest places and some random ones were calculated, so a lower one may have been missed.", "A guest that takes a host atom's site, and leaves that atom between the others, can count as this defect too, but the search often misses such forms. The values aren't compared with those of the two as separate defects, which may cost less.", "Only the nearest neighbours are listed, so longer bonds may be left out.", "Every value leaves out spin–orbit coupling, which in r²SCAN narrows the host's gap by 0.02 eV (1%).", "The host was relaxed with its symmetry kept. On a coarser k-mesh that both codes took, VASP's gap with the supercell's PAW files differs from our DFT code's in HSE06 by +0.004 eV (+0.2%), and in DD-RSH-CAM by +0.014 eV (+0.6%).", "DD-RSH-CAM's share of exact exchange comes from the electronic permittivity in r²SCAN, and wasn't made self-consistent. Fitted to the screening in the random-phase approximation on r²SCAN's bands, its inverse range is 1.23 Å⁻¹.", "The search can still miss a lower structure. In 91 settled defects of a random sample, twelve further random starting structures at each charge that they held lowered the least energy at some Fermi level by over 0.1 eV in 11, in r²SCAN's first supercell. The median of those falls was 0.4 eV (17% of the gap), and the largest 1.9 eV. Counting unstable charges too, 27 of 424 states fell by over 0.1 eV. This record's search had one more round than was tested there, and how often that still misses a structure wasn't measured.", "To scale any error here, 0.1 eV is 4.4% of this crystal's gap in HSE06. The tests and other runs of ours that the methods' notes cite mostly used earlier builds of the programs."], "on r²SCAN": ["Aligned by the mean electrostatic potential, HSE06's valence-band top lies 0.30 eV below r²SCAN's, and its conduction-band bottom 0.05 eV above r²SCAN's, whose gap is 1.93 eV with the supercell's settings. Unless it is said below, a deep level stays put while those edges move, so its depth changes by that edge's shift.", "With r²SCAN, VASP also relaxed the states that are stable or nearly so in a larger supercell, of 128 atoms whose images lie 15.5 Å apart, and corrected them likewise. That changed their energies by −0.10 eV at +2, +0.05 eV at +1 and 0.00 eV at 0. The results include those changes, while the structures and the relaxation that follows a capture are the first cell's. Any other charge takes the change of the nearest one that was repeated. Counting from the valence-band top, the first cell alone gave (+1/0) at 0.40 eV. Not all of that is settled. A still larger cell might move (+2/+1) by up to as much again, either way.", "It isn't clear whether one of its orbitals shifts with a band edge from r²SCAN to HSE06, which leaves its level (+2/+1) unsettled.", "At a charge of +2, with two unpaired electrons and 46% of the atoms' spin on one Pd, it has 4 Al at 2.54 Å and 6 P at 2.71 to 2.75 Å. At a charge of +1, with one unpaired electron, it has 4 P at 2.43 to 2.51 Å and 6 Al at 2.69 to 2.90 Å. At a charge of 0, it has 4 P at 2.43 to 2.51 Å and 6 Al at 2.63 to 2.87 Å.", "From its element at 0 K, whatever else that would form, it costs 0.74 eV less.", "At a charge of +1 the defect can capture an electron from the conduction-band bottom, which frees 1.93 eV. Its luminescence isn't settled, since its level (+1/0) turns on whether one of its orbitals moves with a band edge, which is in doubt, so these numbers are only for information. The atoms then move, by 0.8 amu^½ Å in mass-weighted distance, and give 0.15 eV to phonons, so the emission peaks at 1.79 eV. Of that relaxation, 0.05 eV is the correction for the cell's size, mostly for the ions' polarisation beyond it. The motion and its forces are only those within the cell. By the forces that set off that motion, the phonons' mean energy is 41 meV, and so the Huang–Rhys factor is 3.6. That makes the band 0.18 eV wide at half its height in the cold, and 0.22 eV at 300 K. The two states' parabolas cross 5.5 eV up, which is the classical barrier to capture without light. Any error in HSE06's gap passes into these energies.", "Where Pd has a partly filled d or f shell, its levels are less sure, since r²SCAN misplaces such a shell. The spin isn't settled, since in the first supercell, with no unpaired electrons the charge of +2 lies only about 0.02 eV higher than with two. No run was made at a negative charge, since the search stops where PBEsol shows no level of the defect's own for more electrons, so such a state isn't ruled out.", "These numbers aren't settled, and are only for information. With the Fermi level at the valence-band top, the formation energy came out at 1.18 eV at a charge of +1. Counted from the valence-band top, the runs put the level (+2/+1) at 0.04 eV and the level (+1/0) at 0.35 eV.", "With the Fermi level at the valence-band top, the formation energy is 2.93 eV at a charge of +4. By these runs that charge is never stable, and in a larger cell the defect may not keep it.", "At a charge of +3, where it isn't stable, the last carriers may be the band's own, which only so small a cell holds near the defect. The size correction reaches 2.1 eV in the first supercell, so the energy at a charge of +3 is less sure.", "The chemical potentials rest on energies at 0 K in r²SCAN, by our DFT code, of the elements, the host and any competing phases, each relaxed within its symmetry and searched for lower magnetic states in small cells. Those phases were picked from lists of known and predicted crystals by earlier calculations and learned potentials' estimates, so one may have been missed. Unmeasured cells that seem to be only the host with a little of the guest weren't counted."], "on HSE06": ["Our DFT code then relaxed the perfect cell and six of the defect's structures in HSE06, on the same lattice. The perfect cell's atoms hardly moved. The valence-band top is the perfect cell's highest level, moved by HSE06's step from its k-point to the true top, and the gap of 2.3 eV is HSE06's by our DFT code.", "At each structure's end our DFT code searched for a lower electronic state, with the net spin free. The atoms were held in that search, so it can miss a state that is lower only once they have moved. For the states that count it found none more than 0.03 eV lower.", "With r²SCAN, VASP also relaxed the states that are stable or nearly so in a larger supercell, of 128 atoms whose images lie 15.5 Å apart, and corrected them likewise. That changed their energies by −0.10 eV at +2, +0.05 eV at +1 and 0.00 eV at 0. HSE06 wasn't run in that cell, and its energies at those charges are given the same changes. A still larger cell might move a level by up to as much again, either way. Any other charge takes the change of the nearest one that was repeated.", "As the Fermi level rises through the gap, the defect's charge goes from +1 to 0. (+1/0) lies 0.17 eV above the valence-band top and 2.11 eV below the conduction-band bottom. No negative state was found to be stable in the gap.", "Counting from the valence-band top, the study from r²SCAN's energies, in the same gap, has (+2/+1) at 0.03 eV; (+1/0) at 0.35 eV. Not all of that study's levels are settled.", "At a charge of +1, with one unpaired electron and 44% of the atoms' spin on one Pd and two P, it has 4 P at 2.41 to 2.51 Å and 6 Al at 2.69 to 2.92 Å. At a charge of 0, it has 4 P at 2.43 to 2.51 Å and 6 Al at 2.63 to 2.87 Å.", "The defect's own relaxation in HSE06 gained 0.05 eV at +4, 0.02 eV at +3, 0.01 eV at +2, 0.02 eV at +1 and 0.00 eV at 0.", "At a charge of +1 the defect can capture an electron from the conduction-band bottom, which frees 2.11 eV. The atoms then move, by 0.9 amu^½ Å in mass-weighted distance, and give 0.21 eV to phonons, so the emission peaks at 1.90 eV. Of that relaxation, 0.05 eV is the correction for the cell's size, mostly for the ions' polarisation beyond it. The motion and its forces are only those within the cell. By the forces that set off that motion, the phonons' mean energy is 43 meV, and so the Huang–Rhys factor is 4.7. That makes the band 0.22 eV wide at half its height in the cold, and 0.27 eV at 300 K. The two states' parabolas cross 4.4 eV up, which is the classical barrier to capture without light. Any error in HSE06's gap passes into these energies. Stiff modes rule the phonons' mean energy, so the Huang–Rhys factor is a lower bound. This isn't the light of a transition within Pd's own d or f shells, which wasn't calculated. This hybrid's light, as it's calculated here, wasn't checked against measurement.", "Where Pd has a partly filled d or f shell, its levels are less sure, since its starting structures and spins come from semilocal functionals, and a hybrid too can misplace such a shell. No run was made at a negative charge, since the search stops where PBEsol shows no level of the defect's own for more electrons, so such a state isn't ruled out."], "on DD-RSH-CAM": ["Our DFT code then relaxed the perfect cell and six of the defect's structures in DD-RSH-CAM, on the same lattice. The perfect cell's atoms hardly moved. The valence-band top is the perfect cell's highest level, moved by DD-RSH-CAM's step from its k-point to the true top, and the gap of 2.5 eV is DD-RSH-CAM's by our DFT code. DD-RSH-CAM's share of exact exchange falls from 100% at short range to 14% at long range, which is the inverse of the crystal's electronic permittivity, and is half way between at 0.4 Å.", "At each structure's end our DFT code searched for a lower electronic state, with the net spin free. The atoms were held in that search, so it can miss a state that is lower only once they have moved. For the states that count it found none more than 0.03 eV lower.", "With r²SCAN, VASP also relaxed the states that are stable or nearly so in a larger supercell, of 128 atoms whose images lie 15.5 Å apart, and corrected them likewise. That changed their energies by −0.10 eV at +2, +0.05 eV at +1 and 0.00 eV at 0. DD-RSH-CAM wasn't run in that cell, and its energies at those charges are given the same changes. A still larger cell might move a level by up to as much again, either way. Any other charge takes the change of the nearest one that was repeated.", "As the Fermi level rises through the gap, the defect's charge goes from +2 to +1, then 0. (+2/+1) lies 0.10 eV above the valence-band top and 2.39 eV below the conduction-band bottom. (+1/0) lies 0.29 eV above the valence-band top and 2.20 eV below the conduction-band bottom. No negative state was found to be stable in the gap.", "Counting from the valence-band top, the study from r²SCAN's energies, in HSE06's gap of 2.3 eV, has (+2/+1) at 0.03 eV; (+1/0) at 0.35 eV. That puts (+2/+1) 2.25 eV and (+1/0) 1.93 eV below HSE06's conduction-band bottom. Not all of that study's levels are settled.", "At a charge of +2, with two unpaired electrons and 36% of the atoms' spin on one Pd, it has 4 Al at 2.56 Å and 6 P at 2.69 to 2.73 Å. At a charge of +1, with one unpaired electron and 47% of the atoms' spin on one Pd and two P, it has 4 P at 2.41 to 2.51 Å and 6 Al at 2.70 to 2.92 Å. At a charge of 0, it has 4 P at 2.43 to 2.51 Å and 6 Al at 2.63 to 2.87 Å.", "In DD-RSH-CAM some of the charge is in a band at a charge of +3, so that state is left out.", "The defect's own relaxation in DD-RSH-CAM gained 0.05 eV at +4, 0.01 eV at +2, 0.03 eV at +1 and 0.00 eV at 0.", "At a charge of +1 the defect can capture an electron from the conduction-band bottom, which frees 2.20 eV. The atoms then move, by 0.9 amu^½ Å in mass-weighted distance, and give 0.22 eV to phonons, so the emission peaks at 1.99 eV. Of that relaxation, 0.06 eV is the correction for the cell's size, mostly for the ions' polarisation beyond it. The motion and its forces are only those within the cell. By the forces that set off that motion, the phonons' mean energy is 44 meV, and so the Huang–Rhys factor is 4.9. That makes the band 0.23 eV wide at half its height in the cold, and 0.28 eV at 300 K. The two states' parabolas cross 4.6 eV up, which is the classical barrier to capture without light. Any error in DD-RSH-CAM's gap passes into these energies. Stiff modes rule the phonons' mean energy, so the Huang–Rhys factor is a lower bound. This isn't the light of a transition within Pd's own d or f shells, which wasn't calculated. This hybrid's light, as it's calculated here, wasn't checked against measurement.", "Where Pd has a partly filled d or f shell, its levels are less sure, since its starting structures and spins come from semilocal functionals, and a hybrid too can misplace such a shell. No run was made at a negative charge, since the search stops where PBEsol shows no level of the defect's own for more electrons, so such a state isn't ruled out. That near the valence-band top, and at so high a charge, (+2/+1) may not lie in the gap at all, given the error of the correction for the cell's size.", "The charge +1 is stable by only 0.09 eV, which is within this method's error, so it may not be stable at all."]}, "run_times": ["HSE06 single point, with a search for lower states, in our DFT code, 2 runs (54 to 55 atoms): 55 to 120 s each on 8 vCPUs (Intel Xeon).", "HSE06 relaxation, with a search for lower states, in our DFT code, 8 runs (54 to 55 atoms): 40 to 609 s each on 8 vCPUs (AMD EPYC, Intel Xeon).", "HSE06 band edges of the host in our DFT code (2 atoms): 8 s on 16 vCPUs (AMD EPYC).", "DD-RSH-CAM single point, with a search for lower states, in our DFT code, 2 runs (54 to 55 atoms): 97 to 132 s each on 8 vCPUs (AMD EPYC, Intel Xeon).", "DD-RSH-CAM relaxation, with a search for lower states, in our DFT code, 8 runs (54 to 55 atoms): 124 to 738 s each on 8 vCPUs (AMD EPYC, Intel Xeon).", "DD-RSH-CAM band edges of the host in our DFT code (2 atoms): 9 s on 16 vCPUs (AMD EPYC).", "HSE06 single point of a reference in our DFT code (1 atoms): 12 s on 8 vCPUs (AMD EPYC).", "r²SCAN single point, with a search for lower states, in our DFT code, 4 runs (54 to 55 atoms): 23 to 137 s each on 8 vCPUs (AMD EPYC, Intel Xeon).", "r²SCAN single point of a reference in our DFT code (1 atoms): 3 s on 8 vCPUs (AMD EPYC)."]}